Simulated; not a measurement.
{"formula": "Mo3CoB3", "space_group": "Cmcm", "property": "orbital make-up of the electronic states", "method": {"name": "r²SCAN, with Löwdin's projections of the states", "program": "our DFT code", "known_error": "In our tests on 61 crystals, our DFT code and VASP agreed within 0.05 eV on a centre and 1 point on a share nine times in ten, but another choice of orbitals often changes a share by 10 to 60% of itself, and typically moves a centre by 0.1 eV, or by 0.3 for an early metal's d and 0.7 for a metal's p."}, "notes": ["Our DFT code projects the states on free atoms' orbitals, made orthogonal by Löwdin's method, and our own script averages over energy, so counts and shares are approximate.", "A shell's centre is the mean energy of the middle 80% of its filled states, over all its element's atoms, and its marks are the means around their 10% and 90% points. Its count includes its share of the bonds, so a formally empty shell has one too.", "Energies are from the Fermi level, and states are counted down to −12 eV, or −17 for Mo 4d and B 2p. A shell may have gaps between its marks, so its centre is a mean and needn't be a level. Weight in a distant band can pull a mark far out, and the centre too.", "Densities of states are of both spins, and are converged to about 5%, except beside narrow peaks and in dips. Those at the Fermi level are averaged over about 0.1 eV, so beside a steep edge they take in its tail.", "The rest of the states lies in shells that aren't named, such as most elements' outer s, or in no orbital, as between the atoms. Most metals' empty p shells aren't projected on, so their neighbours' counts and shares take in part of that weight."], "structure": {"cell": {"a": 3.152, "b": 8.423, "c": 10.732}, "sites": [["Mo", "4c", 0, 0.0005, 0.25], ["Mo", "8f", 0, 0.2879, 0.107], ["Co", "4a", 0, 0, 0], ["B", "4c", 0, 0.7063, 0.25], ["B", "8f", 0, 0.4147, 0.6027]], "relaxed_in": "r²SCAN", "starting_structure": "a calculated one from the Materials Project"}, "values": {"filled_shells": {"Mo 4d": {"electrons_per_atom": 5.1, "centre_eV": -3.61, "lower_mark_eV": -7.3, "upper_mark_eV": -0.9}, "Co 3d": {"electrons_per_atom": 7.8, "centre_eV": -2.33, "lower_mark_eV": -4.9, "upper_mark_eV": -0.6}, "B 2p": {"electrons_per_atom": 2.5, "centre_eV": -4.94, "lower_mark_eV": -8.6, "upper_mark_eV": -2.3}}, "states_at_the_fermi_level_per_eV_per_atom": 0.46, "mean_states_per_eV_per_atom_in_ranges_from_the_fermi_level": {"−1.5 to 0 eV": 0.57, "−0.3 to 0 eV": 0.54, "0 to 0.3 eV": 0.38, "0 to 1.5 eV": 0.53}, "shares_at_the_fermi_level_percent": {"Mo 4d": 57, "Co 3d": 31, "B 2p": 9, "the rest": 4}, "states_at_the_fermi_level_per_eV_per_atom_of_its_element": {"Mo 4d": 0.61, "Co 3d": 0.98, "B 2p": 0.097}}, "ground_state": {"method": "r²SCAN", "program": "our DFT code", "energy_above_hull_meV_per_atom": 0, "magnetic_order": "none"}, "notes_on_the_results": {"notes": ["Within 1.5 eV of the Fermi level the density of states, per eV and atom and averaged over about 0.1 eV, is highest (0.88) at −1.25 eV. It stays above half of that from −2.93 to −0.58 eV. Within 1.5 eV of the Fermi level it is lowest (0.34) at +0.25 eV."]}, "run_times": {"this_property": ["Our DFT code, r²SCAN single point with density of states (14 atoms, 576 k-points, 2,904-point k-mesh for the density of states): 35 s on 16 vCPUs (AMD EPYC)."]}}